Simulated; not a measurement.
{"formula": "Dy2CoGa8", "space_group": "P4/mmm", "property": "optical response and colour of a metal", "method": {"name": "r²SCAN", "program": "our DFT code", "known_error": "In our tests on 21 metals, its reflectance near 633 nm missed the measured one by 4 percentage points in the median, but by 19 to 28 in copper, TiN and AuAl₂, and in an earlier test by 38 in VN."}, "notes": ["The spectrum is that of independent particles, without local fields or spin–orbit coupling. The free electrons' damping isn't calculated, but taken as 0.1 eV. The transitions between bands are smeared by 0.1 eV, and their lifetimes, which would smooth peaks and dips, are left out.", "A reflectance is a flat surface's at normal incidence, and the colour is that of its mirror reflection in daylight. They and ε are means over polarisations. The film is free-standing and has that mean ε, and the sunlight is AM1.5G. The sphere is far smaller than the wavelength, and a value for a range is a mean over photon energy.", "The 4f electrons of Dy are held in the core, so every transition from or to them is missing.", "The lowest plasmon is taken as the first energy at which ε₁ rises through zero with an ε₂ under 2, or under 5 if that zero is sharp. The strongest peak of energy loss can lie far higher. Over 8 eV ε₁ often grazes zero, so the plasmon can be many eV wide, and another zero could have counted. Its energy hasn't been tested against measurement.", "The remaining notes are on the crystal's structure and ground state.", "Dy is calculated as trivalent, with its 4f electrons held in the core, so their moment and levels are left out. Its PAW file is pslibrary's, regenerated with an added f projector that was set by agreement with VASP.", "r²SCAN puts the magnetic metals Cr, Fe and Co too low in energy beside many of their compounds, so one that has been made can seem unstable, most of all where that element is among its competing phases."], "values": {"unscreened_plasma_energy_of_free_electrons_eV": 5.14, "least_unscreened_plasma_energy_over_polarisations_eV": 3.32, "polarisation_of_plasmon_and_onset": "across c", "lowest_plasmon_eV": 14.77, "interband_onset_eV": null, "reflectance_percent": {"450 nm": 62, "550 nm": 62, "633 nm": 64, "650 nm": 64}, "permittivity_at_633_nm": {"ε1": -4.4, "ε2": 33}, "interband_ε2": {"0.5 eV": 41, "0.75 eV": 33, "1 eV": 42, "1.25 eV": 38, "1.5 eV": 34, "2 eV": 32, "3 eV": 19, "5 eV": 7.0}, "plasmonic_quality_−ε1/ε2_at_633_nm": 0.13, "colour_CIELAB": {"L*": 83, "a*": 1, "b*": 1, "C*": 2}, "sunlight_absorbed_by_an_opaque_piece_percent": 36, "daylight_through_a_10_nm_film_percent": 15, "width_of_hyperbolic_range_eV": 0.0, "absorption_of_a_small_sphere_in_water_um2_per_um3": {"400 to 700 nm": 11, "700 to 1350 nm": 3.9}, "mean_interband_ε2_from_800_to_2500_nm": 37}, "structure": {"cell": {"a": 4.195, "c": 10.99}, "sites": [["Dy", "2g", 0, 0, 0.3057], ["Co", "1a", 0, 0, 0], ["Ga", "2e", 0, 0.5, 0.5], ["Ga", "2h", 0.5, 0.5, 0.3025], ["Ga", "4i", 0, 0.5, 0.1156]], "relaxed_in": "r²SCAN", "starting_structure": "a calculated one from the Materials Project"}, "ground_state": {"method": "r²SCAN", "program": "our DFT code", "energy_above_hull_meV_per_atom": 14, "magnetic_order_without_4f_moments": "none"}, "notes_on_the_results": {"notes": ["The free electrons' plasma energy is 5.14 eV (5.8 across c and 3.3 along c). The plasmon is given for light polarised across c, where the crystal conducts best. That polarisation's ε₁ first rises through zero at 1.31 eV, but with an ε₂ of 31 that is too damped to count as a plasmon. The lowest zero that is sharp, or has little loss, is the plasmon at 14.77 eV.", "Up to 8 eV, the mean ε₂ of the transitions between bands has a local peak of 42 at 1.1 eV. For light polarised across c, the ε₂ of the transitions between bands is already over 1 at 0.3 eV, the lowest energy that is looked at, so no onset is given. A clear window, in which it stays under 1 just above the plasmon, is looked for only where the plasmon lies under 5 eV.", "At 633 nm, by axis, ε is −8.3 + 30i across c and 3.4 + 38i along c. Depending on the polarisation, it reflects 65% across c and 62% along c, a contrast of 3 points.", "The absorption of a small sphere of it in water has no strong, clear peak between 0.5 and 5 eV, but rises to 76 μm² per μm³ by 5 eV. The sphere's plasmon needs ε₁ near −3.5 and a small ε₂.", "From 0.43 eV to 1.24 eV, ε₁ is negative for one polarisation and positive for another, and that is the widest of several such stretches. But to count as hyperbolic it has to be larger in size than ε₂ in both, and no such range is 0.05 eV wide. Within that stretch it comes nearest at 0.84 eV, where ε is −20 + 31i across c and 30 + 54i along c."]}, "run_times": {"this_property": ["Our DFT code, r²SCAN single point with independent-particle optics (11 atoms, 324 k-points, 73 empty bands): 23 min on 4 vCPUs (AMD EPYC)."]}}